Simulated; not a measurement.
{"formula": "C12H9Br2O4P", "space_group": "Pc", "property": "relaxed structure and formation energy", "method": {"name": "r²SCAN+rVV10", "program": "dft", "known_error": "On molecular and organic crystals with hydrogen in our tests, none with a Hubbard U, it put 14 formation energies 0.1 eV per atom below their measured enthalpies, and made volumes 5% too small, on average. Its competing phases and elements may have used any of our builds. Put on one zero, their energies agreed within 0.13 meV per atom in nine of ten, but about one magnetic run in fifty ended in another state."}, "notes": ["The hull is built from a list of measured and predicted phases of these elements, in the same method. Most of those were relaxed by a learned potential and then loosely by DFT, which in a few left the potential's cell as it was.", "The formation energy leaves out zero-point energy, which matters with so much hydrogen.", "An organic compound can lie far above the hull and still keep, since its bonds change only over high barriers.", "The groups are judged by their atoms' distances, and leave out bonds to metals.", "A label such as C1 counts that element's sites, in the structure's order.", "Our list of phases has no other structure of this formula, so none was compared.", "The gap in r²SCAN+rVV10 is typically 20 to 30% too narrow, by our tests."], "values": {"formation_energy_eV_per_atom": -0.358, "energy_above_hull_meV_per_atom": 205, "cohesive_energy_eV_per_atom": 5.05, "band_gap_eV": 4.22, "gap_is_direct": true, "least_direct_gap_eV": 4.22, "density_g_per_cm3": 2.09, "volume_Å3_per_atom": 11.57, "magnetic_order": "none", "covalent_groups_of_non_metals_per_formula_unit": {"C12H9Br2O4P": 1}, "dimensions_of_bonding": 1, "is_polar": true, "nearest_neighbours_Å": {"H–O": 1.07, "C–H": 1.08, "C–C": 1.39, "C–O": 1.39, "P–O": 1.48, "C–Br": 1.89}, "neighbours": {"C1, C2, C3, C4, C6, C8, C9 and C11": "1 H at 1.08 Å and 2 C at 1.39 Å (C–C–C 120°)", "C5 and C12": "2 C at 1.39 Å (120° apart) and 1 Br at 1.89 Å", "C7 and C10": "2 C at 1.39 Å and 1 O at 1.39 Å", "H1, H2, H3, H4, H5, H6, H8 and H9": "1 C at 1.08 Å", "H7": "2 O at 1.07 and 1.34 Å (172° apart)", "P": "4 O (1 at 1.48, 1 at 1.52 and 2 at 1.59 Å)", "O1 and O4": "1 C at 1.39 Å and 1 P at 1.59 Å (C–O–P 119 to 120°)", "O2": "1 H at 1.07 Å and 1 P at 1.52 Å", "O3": "1 H at 1.34 Å and 1 P at 1.48 Å", "Br1 and Br2": "1 C at 1.89 Å"}, "lowest_mixture_of_other_formulas": [{"formula": "C", "share_of_atoms": 0.395}, {"formula": "(H3O)Br", "space_group": "R3m", "share_of_atoms": 0.252, "formation_energy_eV_per_atom": -0.827, "structure_is_from": "the Materials Project"}, {"formula": "H3PO4", "space_group": "P2_1/c", "share_of_atoms": 0.185, "formation_energy_eV_per_atom": -1.641, "structure_is_from": "the Materials Project"}, {"formula": "C4H12PBr", "space_group": "P6_3mc", "share_of_atoms": 0.151, "formation_energy_eV_per_atom": -0.288}, {"formula": "PBr3", "space_group": "Pnma", "share_of_atoms": 0.017, "formation_energy_eV_per_atom": -0.396, "structure_is_from": "the Materials Project"}], "energy_above_that_mixture_meV_per_atom": 205}, "structure": {"cell": {"a": 11.548, "b": 4.662, "c": 12.778, "beta": 109.63}, "sites": [["C", "2a", 0, 0.0091, 0], ["C", "2a", 0.0387, 0.1637, 0.0988], ["C", "2a", 0.2897, 0.1006, 0.3839], ["C", "2a", 0.3309, 0.0347, 0.8062], ["C", "2a", 0.3611, 0.3131, 0.4512], ["C", "2a", 0.4419, 0.0447, 0.2945], ["C", "2a", 0.473, 0.3905, 0.4407], ["C", "2a", 0.5133, 0.2578, 0.3619], ["C", "2a", 0.8019, 0.2374, 0.9485], ["C", "2a", 0.8403, 0.3899, 0.0474], ["C", "2a", 0.8818, 0.0449, 0.9251], ["C", "2a", 0.9583, 0.3523, 0.1229], ["H", "2a", 0.0621, 0.1438, 0.4829], ["H", "2a", 0.1302, 0.135, 0.1581], ["H", "2a", 0.2029, 0.0408, 0.3926], ["H", "2a", 0.2759, 0.2042, 0.7551], ["H", "2a", 0.4732, 0.0607, 0.7335], ["H", "2a", 0.6001, 0.321, 0.3536], ["H", "2a", 0.6537, 0.0621, 0.6709], ["H", "2a", 0.7095, 0.2677, 0.8908], ["H", "2a", 0.8512, 0.0766, 0.3484], ["P", "2a", 0.6561, 0.4711, 0.1145], ["O", "2a", 0.5425, 0.3919, 0.0072], ["O", "2a", 0.6201, 0.2756, 0.6716], ["O", "2a", 0.6939, 0.2093, 0.1831], ["O", "2a", 0.7617, 0.4144, 0.5715], ["Br", "2a", 0.006, 0.4508, 0.7604], ["Br", "2a", 0.3055, 0.4989, 0.5571]], "relaxed_in": "r²SCAN+rVV10", "before_relaxation": {"source": "a measured one from the Crystallography Open Database", "space_group": "Pc", "cell": {"a": 11.777, "b": 4.709, "c": 13.105, "beta": 109.46}, "sites": [["C", "2a", 0, 0.0214, 0], ["C", "2a", 0.0373, 0.1692, 0.0958], ["C", "2a", 0.3001, 0.1068, 0.3856], ["C", "2a", 0.3385, 0.0231, 0.8094], ["C", "2a", 0.3697, 0.3103, 0.4526], ["C", "2a", 0.4479, 0.0516, 0.2994], ["C", "2a", 0.4796, 0.3801, 0.4439], ["C", "2a", 0.5186, 0.2564, 0.3666], ["C", "2a", 0.8062, 0.234, 0.953], ["C", "2a", 0.8424, 0.3833, 0.0486], ["C", "2a", 0.885, 0.0534, 0.9292], ["C", "2a", 0.9582, 0.3514, 0.1219], ["H", "2a", 0.0531, 0.1009, 0.483], ["H", "2a", 0.1155, 0.1472, 0.1434], ["H", "2a", 0.2263, 0.0567, 0.3919], ["H", "2a", 0.291, 0.1614, 0.7644], ["H", "2a", 0.4739, 0.036, 0.7475], ["H", "2a", 0.5916, 0.3098, 0.3595], ["H", "2a", 0.6417, 0.102, 0.6589], ["H", "2a", 0.7284, 0.2557, 0.9046], ["H", "2a", 0.8603, 0.0483, 0.3647], ["P", "2a", 0.6602, 0.4767, 0.1149], ["O", "2a", 0.549, 0.4027, 0.0113], ["O", "2a", 0.6297, 0.2735, 0.6713], ["O", "2a", 0.6922, 0.2149, 0.1799], ["O", "2a", 0.7648, 0.4219, 0.574], ["Br", "2a", 0.0054, 0.457, 0.7552], ["Br", "2a", 0.315, 0.4873, 0.5568]]}}, "measured": ["Measured at 298 K: a = 11.777 Å, b = 4.709 Å, c = 13.105 Å and β = 109.46° (Inorganica Chimica Acta 400, 32, 2013; COD 1516906). The relaxed volume is 5.5% smaller. In the measured cell, the relaxed fractional coordinates put every atom but H within 0.09 Å of its measured place, and every H within 0.29 Å. A measured place of H is often rough, above all where it was found with X-rays, which hardly see H and put it too near the atom that it is bonded to."], "notes_on_the_results": {"notes": ["DFT reaches this structure both by itself and after a learned potential has taken the relaxation's first steps. No distortion of lower symmetry was looked for, except any that an order of spins or orbitals brings, so the crystal may be unstable against one.", "Its volume ends 5% smaller than in the measured structure from which it began. The calculation leaves out thermal and zero-point expansion.", "The strongest bonds, judged by their lengths, form chains, and the shortest contact between those is H–O at 2.33 Å. Between atoms other than H it is C–O at 3.33 Å.", "The formation energy is relative to graphite, H₂ molecules, black P (measured enthalpies usually start from red P or else from white P, which lies higher), O₂ molecules and solid Br₂.", "No moments survive from a start with parallel spins.", "The band gap is direct, at the zone-boundary point k = (0, 0.5, 0). The conduction bands are as low at Γ, to within 0.01 eV. Here k is in the reciprocal axes of the conventional cell."]}, "run_times": {"relaxation_and_ground_state": ["The learned potential PET-MAD, first guess at the structure, which DFT may not use (56 atoms): 19 s on 4 vCPUs (Intel Xeon).", "r²SCAN+rVV10 single point, 2 runs (56 atoms, 16 k-points, spin-polarised): 21 to 33 s each on 16 vCPUs (Intel Xeon).", "r²SCAN+rVV10 relaxation, 4 runs (56 atoms): from 20 s (15 k-points, 5 steps) to 44 s (16 k-points, 13 steps) on 16 vCPUs (Intel Xeon), summing to 2.1 min.", "r²SCAN+rVV10 single point with band energies, 3 runs (56 atoms, 16 k-points): from 35 s (bands at 27 k-points) to 61 s (bands at 56 k-points) on 16 vCPUs (Intel Xeon), summing to 2.2 min.", "Together these used 86 vCPU-minutes."]}}